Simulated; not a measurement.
{"formula": "LaLuO3", "space_group": "R-3c", "property": "orbital make-up of the electronic states", "method": {"name": "r²SCAN, with Löwdin's projections of the states", "program": "our DFT code", "known_error": "In our tests on 61 crystals, our DFT code and VASP agreed within 0.05 eV on a centre and 1 point on a share nine times in ten, but another choice of orbitals often changes a share by 10 to 60% of itself, and typically moves a centre by 0.1 eV, or by 0.3 for an early metal's d and 0.7 for a metal's p."}, "notes": ["Our DFT code projects the states on free atoms' orbitals, made orthogonal by Löwdin's method, and our own script averages over energy, so counts and shares are approximate.", "A shell's centre is the mean energy of the middle 80% of its filled states, over all its element's atoms, and its marks are the means around their 10% and 90% points. Its count includes its share of the bonds, so a formally empty shell has one too.", "What a shell has below the lowest energy that is counted, as in the 2s bands of N, O and F, is left out, so its count can be short.", "Energies are from the valence-band top, and states are counted down to −12 eV. A shell may have gaps between its marks, so its centre is a mean and needn't be a level. Weight in a distant band can pull a mark far out, and the centre too.", "The shares of the highest filled and the lowest empty state are means over any states that are degenerate with them. Those within 0.3 eV can differ, since a flatter band nearby can outweigh that state.", "The rest of the states lies in shells that aren't named, such as most elements' outer s, or in no orbital, as between the atoms. Most metals' empty p shells aren't projected on, so their neighbours' counts and shares take in part of that weight.", "The d shells of La and Lu are wide enough to take in part of the neighbours' states, so their weight in the filled states can be too high.", "The f shell of La is empty in the free atom, so its count is mixed in from other states, and its weight in the filled states depends much on the projection.", "r²SCAN puts the empty f levels of La too low, so their share of the lowest empty states can be too high.", "r²SCAN puts Lu's filled 4f levels too high, so their centre is too shallow, and their share of the highest filled states can be too high.", "These states are calculated without spin–orbit coupling, which would split Lu 4f.", "The remaining notes are on the crystal's structure and ground state.", "The gap in r²SCAN is typically 20 to 30% too narrow, by our tests."], "caution": "The crystal's structure or ground state is in some doubt; see the notes after the results.", "values": {"filled_shells": {"La 5d": {"electrons_per_atom": 1.2, "centre_eV": -2.58, "lower_mark_eV": -3.6, "upper_mark_eV": -1.3}, "La 4f": {"electrons_per_atom": 0.2, "centre_eV": -1.78, "lower_mark_eV": -3.1, "upper_mark_eV": -0.7}, "Lu 5d": {"electrons_per_atom": 1.2, "centre_eV": -2.74, "lower_mark_eV": -3.6, "upper_mark_eV": -1.5}, "Lu 4f": {"electrons_per_atom": 14.0, "centre_eV": -1.52, "lower_mark_eV": -2.2, "upper_mark_eV": -0.9}, "O 2p": {"electrons_per_atom": 4.9, "centre_eV": -2.14, "lower_mark_eV": -3.4, "upper_mark_eV": -0.7}}, "shares_within_0.3_eV_of_the_valence_band_top_percent": {"O 2p": 64, "Lu 4f": 32, "La 4f": 1, "Lu 5d": 1, "La 5d": 1, "the rest": 2}, "shares_within_0.3_eV_of_the_conduction_band_bottom_percent": {"La 4f": 76, "La 5d": 12, "Lu 5d": 7, "O 2p": 2, "the rest": 3}, "shares_of_the_highest_filled_state_percent": {"O 2p": 69, "Lu 4f": 29, "La 4f": 1, "the rest": 1}, "shares_of_the_lowest_empty_state_percent": {"La 5d": 56, "La 4f": 35, "O 2p": 2, "Lu 5d": 1, "the rest": 6}}, "structure": {"cell": {"a": 5.962, "c": 14.367}, "sites": [["La", "6a", 0, 0, 0.25], ["Lu", "6b", 0, 0, 0], ["O", "18e", 0.3905, 0, 0.25]], "relaxed_in": "r²SCAN", "starting_structure": "a calculated one from the Open Quantum Materials Database"}, "ground_state": {"method": "r²SCAN", "program": "our DFT code", "energy_above_hull_meV_per_atom": 45, "magnetic_order": "none"}, "notes_on_the_results": {"notes": ["The remaining notes are on the crystal's structure and ground state.", "The crystal lies 45 meV per atom above another structure of this formula, one from the Materials Project in space group Pnma."]}, "run_times": {"this_property": ["Our DFT code, r²SCAN single point with density of states (10 atoms, 5×5×5 k-mesh, 12×12×12 k-mesh for the density of states): 11 s on 16 vCPUs (AMD EPYC)."]}}